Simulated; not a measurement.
{"formula": "Bi2NiO6", "space_group": "P4_2/mnm", "property": "effective masses", "method": {"name": "r²SCAN+U without spin–orbit coupling or phonons, as the bare bands' conductivity masses, averaged over each edge's carriers at 300 K", "program": "The DFT code and BoltzTraP2 26.3.1"}, "notes": ["A carrier's mass is the harmonic mean over directions.", "The distance to the next band is the least at one k-point, among the states within 0.1 eV of the edge.", "The masses are averaged over magnetic domains.", "Spin–orbit coupling on its heavy atoms can change the masses markedly.", "The moments are held in their order, which a real crystal may have lost at 300 K. Another order, even of nearly the same energy, can halve or double a heavy mass.", "These masses can depend strongly on the U, and with the same U two codes differed by a quarter in one of our tests. Real carriers in such a crystal may hop as small polarons, which are left out.", "The remaining notes are on the crystal's structure and ground state.", "The ground state's band edges weren't searched for again with spin–orbit coupling, so its gap with that may be too wide. The ground state's two gaps alone don't show whether spin–orbit coupling has inverted the bands.", "In our tests on oxides of divalent Mn or Ni, the gap in r²SCAN with a U was mostly too narrow, by up to 1.8 eV.", "r²SCAN+U can choose the wrong magnetic order, or give one to a crystal that really has none."], "caution": "Some of these results are doubtful; see the notes after them.", "values": {"electron_mass_mₑ": 0.45, "electron_masses_by_direction_mₑ": {"in the ab plane": 0.54, "along c": 0.34}, "electron_density_of_states_mass_mₑ": 0.58, "effective_density_of_conduction_states_at_300_K_per_cm3": 1.1e+19, "distance_to_the_next_conduction_band_of_its_spin_eV": 1.79, "hole_mass_mₑ": 8.2, "hole_masses_by_direction_mₑ": {"in the ab plane": 12, "along c": 5.1}, "hole_density_of_states_mass_mₑ": 14, "effective_density_of_valence_states_at_300_K_per_cm3": 1.3e+21, "distance_to_the_next_valence_band_of_its_spin_eV": 0.0}, "structure": {"cell": {"a": 4.83, "c": 9.727}, "sites": [["Bi", "4e", 0, 0, 0.3329], ["Ni", "2a", 0, 0, 0], ["O", "4f", 0.3012, 0.3012, 0], ["O", "8j", 0.309, 0.309, 0.3366]], "relaxed_in": "r²SCAN+U (U = 2.4 eV on Ni)", "starting_structure": "a calculated one from the Materials Project"}, "ground_state": {"method": "r²SCAN+U", "program": "dft", "energy_above_hull_meV_per_atom": 10, "magnetic_order": "antiferromagnetic"}, "notes_on_the_results": {"notes": ["The gap of these bands, 0.11 eV, is well under HSE06's, 0.57, but HSE06 can overstate the gaps of such compounds, so either may be the nearer.", "The real crystal may be a metal, without these band edges.", "The magnetic cell is twice as large as the crystal's primitive cell. That folds the bands, so the next band can be the same one, brought from another wavevector."], "on_the_method": {"known_error": "We have no test on magnets or on bands as narrow as its holes', whose masses depend strongly on the functional and the U, and whose real carriers often hop as small polarons."}}, "run_times": {"this_property": ["r²SCAN+U single point with band energies, 8 runs (36 atoms, 192 k-points, spin-polarised): from 85 s (bands at 28 k-points) to 31 min (bands at 160 k-points) on 16 vCPUs, summing to 84 min.", "BoltzTraP2, band interpolation and Boltzmann transport (36 atoms, 22 bands, 598 irreducible k-points): 10 s on 4 vCPUs (AMD EPYC).", "Together these used 22 vCPU-hours."]}}